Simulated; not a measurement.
{"subject": "A step of wet etching: the Si–C bond of Si(CH₂SiH₃)₂F–CH₂SiH₃, attacked in water by F⁻, with 3 further water molecules", "context": "The cluster is a free molecule that stands for one site of SiC or SiCO, with no lattice to hold it. The etchant is met in ammonium fluoride and buffered HF. Clusters and etchants are crossed systematically, so this needn't be a workable etch, and one step's rate isn't a film's etch rate.", "cluster_smiles": "F[Si:1](C[SiH3])(C[SiH3])[CH2:2][SiH3]", "etchant_smiles": "[F-:3]", "numbered_atoms": "1 is the centre, 2 leaves it, and 3 or an atom like it attacks. Protons on N, O, S and halogens are free to move, so the names are of the starting forms.", "total_charge": -1, "method": {"search": "A learned potential (OrbMol-v2), with a correction for the solvent that we fitted to DFT, searched at random for the complexes, intermediates and saddles, with protons passing directly or by way of the other molecules. It kept only paths on which the named etchant breaks the named bond, though a water may bind the centre too, and which leave the cluster's other bonds whole. So an attack by another of the molecules, on another bond or on a capping group may be faster. Most of that search ran on a quicker network that we taught to copy the potential, which then refined the lowest. All structures are closed shells, so no path by way of radicals, or of the solid's own electrons and holes, was searched.", "structures_and_vibrations": "B3LYP-D4 in PySCF, in a C-PCM continuum of water with SMD's radii (but at least 2 Å for metals), then converged the lowest candidates, followed each saddle downhill to both its ends by relaxations in short steps, and gave the vibrations, by differences of its forces. Its basis is def2-SVP on H to F, and def2-TZVP on heavier atoms without the main groups' f functions, with diffuse functions on N, chalcogens and halogens. Every structure, vibration and energy here is from DFT or beyond. ", "energies": "Final energies are single points by PySCF, in the def2-TZVPD basis with density fitting, in SMD's continuum of water at 25 °C, with SMD18's radii for Br and I and at least 2 Å for each metal. Elements past Kr have def2's scalar-relativistic core potentials, and there is no other relativity, no spin–orbit coupling and no counterpoise correction. The second continuum is C-PCM, with 1.2 times the van der Waals radii (1.32 Å for H, and at least 2.4 Å for metals) and no surface tensions. The values in a vacuum are on the same structures. There most ions with two or more negative charges don't bind their last electrons, which only the basis holds in. CCSD(T) is a composite estimate of its basis limit in a vacuum, with ωB97M-V's solvation energy added: Hartree–Fock in quadruple zeta, MP2's correlation extrapolated from triple and quadruple zeta (both by PySCF), and Psi4's DLPNO-CCSD(T) less its local MP2 in triple zeta, with its normal cut-offs, but for a tight one on pairs and looser ones on triples. The bases are jun-cc-pV(n+d)Z for H, B to F and Al to Cl, cc-pwCVnZ for the d block, and aug-cc-pwCVnZ less its highest diffuse shell for the heavier p block, with core potentials from Cu on. The d block's outer cores and the heavier p block's d shells are correlated, and other cores are frozen. On 14 small reactions of ours, the local approximation was 0.014 eV (0.6% of their mean size) from canonical CCSD(T) on average, and at most 0.04 eV (3%), and bound every complex a little too weakly.", "charges_and_bond_orders": "Charges, Wiberg's bond orders (both in intrinsic atomic orbitals) and frontier levels are ωB97M-V's in SMD. Atoms are numbered by their lines in that point's own structure, and angles are in degrees.", "free_energies": "A free energy adds to each method's energy the zero-point and thermal terms of a rigid rotor and harmonic oscillator, with Grimme's free-rotor entropy for soft modes, at 1 mol/L. Each state is the lowest arrangement that was found for it, with no symmetry number or entropy of conformers, so values are for one bond. Changes of conformer and of hydrogen bonds, the moves of protons away from an intermediate's centre or within the reactants' and products' complexes, and a metal's uptake of water are all taken to be fast.", "barriers_and_rates": "The barrier is the largest rise in free energy along the path, from the separate reactants, their complex, or any intermediate that is reached before that rise's top. B3LYP-D4, with estimated thermal terms, judges which minima off the path are so reached. But where such a minimum seemed deep enough to raise the barrier, and its way in lay within about 30 kJ/mol of that top, ωB97M-V at 25 °C settles it for all methods. Every method's barrier is along the path that is lowest by ωB97M-V, which needn't be its own lowest. Rates are Eyring's, with no tunnelling or recrossing. The continuum is that of pure water at 25 °C at every temperature, which is a rough stand-in for a hot or concentrated bath, and its own entropy is counted in the energy. Bringing molecules together costs a gas's entropy here, so a barrier from the separate reactants probably grows too fast with temperature, by roughly 15 kJ/mol in 100 K, and these rates give no reliable activation energy."}, "known_errors": "These calculations missed their check against measurements, in every method. On 31 measured rates of molecules in water, ωB97M-V's barriers are 13 kJ/mol (17%) off on average, which is over a hundredfold in rate. It orders 49 of 53 clearly different pairs of molecules' rates rightly, but its differences are about as far off as the measured ones are large. Against 19 etch rates of Si, Ge and their compounds, each taken as one site's barrier, it's 27 kJ/mol (30%) off, and orders only 16 of 21 clear pairs rightly, so it doesn't predict selectivities. Its 22 activation energies are 30 kJ/mol (51%) too low on average. No molecule tested an oxidation, fluoride's attack on Si, or any bond of Si or Ge but Si–O, and nothing tested HfO₂, ZrO₂, a low-k film or any III–V compound but AlN. In our own tests, three new searches in place of the one, with an earlier and less thorough way of following them up, moved 102 barriers by 4 kJ/mol (6%) on average, 13 of them by over 10, and by at most 26. Converging and vibrating the structures again in a triple-zeta basis on every atom moved 21 smaller cases' barriers by 1.2 kJ/mol (1.4%) on average, and by at most 4. The forces leave out the grid's response. Adding it, on a finer grid, moved 34 structures' free energies by 0.3 kJ/mol on average (0.4% of a typical barrier), and by at most 3.", "separate_reactants": {"about": "The zero of every level is the cluster alone at 1 mol/L, and the etchant together with its waters at 1 mol/L, each in the continuum.", "cluster": {"centre": "Si2", "centre's_charge": 1.64, "centre's_neighbours": [{"atoms": "Si2–C7", "group": "CH₂(Si), which leaves", "length_ang": 1.859, "bond_order": 0.81, "charge": -1.11}, {"atoms": "Si2–F1", "group": "F", "length_ang": 1.647, "bond_order": 0.61, "charge": -0.59, "hydrogen_bonds_accepted": 0, "angle_from_the_leaving_atom": 106}, {"atoms": "Si2–C3", "group": "CH₂(Si)", "length_ang": 1.858, "bond_order": 0.82, "charge": -1.11, "angle_from_the_leaving_atom": 112}, {"atoms": "Si2–C5", "group": "CH₂(Si)", "length_ang": 1.857, "bond_order": 0.82, "charge": -1.1, "angle_from_the_leaving_atom": 113}], "highest_filled_eV": -10.374, "lowest_empty_eV": 1.024}, "etchant_with_its_waters": {"molecules": "F⁻ + 3 H₂O", "highest_filled_eV": -11.043, "imaginary_modes_counted_as_real_per_cm": ["44i"]}}, "mechanism": "associative: the centre takes a new group, and the bond breaks afterwards", "lowest_path_found": [{"point": "the reactants' complex", "molecules": "Si₄C₃H₁₅F + F⁻ + 3 H₂O", "free_energy_at_25_C_kJ_per_mol": {"ωB97M-V": 33.4, "PBE0-D3(BJ)": 33.3, "r²SCAN-D4": 31.2, "LC-ωPBE-D3(BJ)": 34.9, "ωB97M-V in C-PCM": 40.4}, "energy_without_thermal_terms_by_ωB97M-V_kJ_per_mol": -27.0, "centre": "Si2", "centre's_charge": 1.63, "centre's_neighbours": [{"atoms": "Si2–C7", "group": "CH₂(Si), which leaves", "length_ang": 1.856, "bond_order": 0.83, "charge": -1.1}, {"atoms": "Si2–F1", "group": "F", "length_ang": 1.654, "bond_order": 0.6, "charge": -0.58, "hydrogen_bonds_accepted": 1, "angle_from_the_leaving_atom": 106}, {"atoms": "Si2–C3", "group": "CH₂(Si)", "length_ang": 1.854, "bond_order": 0.83, "charge": -1.1, "angle_from_the_leaving_atom": 113}, {"atoms": "Si2–C5", "group": "CH₂(Si)", "length_ang": 1.857, "bond_order": 0.83, "charge": -1.1, "angle_from_the_leaving_atom": 113}]}, {"point": "saddle 1", "what": "Between the two ends of its descents, Si2–F9 forms.", "unstable_mode_per_cm": "86i", "that_mode_mostly_changes": ["Si2–F9"], "free_energy_at_25_C_kJ_per_mol": {"ωB97M-V": 36.6, "PBE0-D3(BJ)": 46.1, "r²SCAN-D4": 38.7, "LC-ωPBE-D3(BJ)": 46.1, "ωB97M-V in C-PCM": 44.5}, "energy_without_thermal_terms_by_ωB97M-V_kJ_per_mol": -30.1, "centre": "Si2", "centre's_charge": 1.59, "centre's_neighbours": [{"atoms": "Si2–C7", "group": "CH₂(Si), which leaves", "length_ang": 1.874, "bond_order": 0.82, "charge": -1.08}, {"atoms": "Si2–F1", "group": "F", "length_ang": 1.698, "bond_order": 0.52, "charge": -0.64, "hydrogen_bonds_accepted": 0, "angle_from_the_leaving_atom": 97}, {"atoms": "Si2–C3", "group": "CH₂(Si)", "length_ang": 1.874, "bond_order": 0.82, "charge": -1.08, "angle_from_the_leaving_atom": 118}, {"atoms": "Si2–C5", "group": "CH₂(Si)", "length_ang": 1.874, "bond_order": 0.82, "charge": -1.08, "angle_from_the_leaving_atom": 119}, {"atoms": "Si2–F9", "group": "F", "length_ang": 2.33, "bond_order": 0.15, "charge": -0.64, "hydrogen_bonds_accepted": 3, "angle_from_the_leaving_atom": 83}]}, {"point": "intermediate 1", "what": "an adduct", "molecules": "Si₄C₃H₁₅F₂⁻ + 3 H₂O", "free_energy_at_25_C_kJ_per_mol": {"ωB97M-V": 34.2, "PBE0-D3(BJ)": 45.1, "r²SCAN-D4": 36.2, "LC-ωPBE-D3(BJ)": 46.5, "ωB97M-V in C-PCM": 34.8}, "energy_without_thermal_terms_by_ωB97M-V_kJ_per_mol": -40.2, "centre": "Si2", "centre's_charge": 1.59, "centre's_neighbours": [{"atoms": "Si2–C7", "group": "CH₂(Si), which leaves", "length_ang": 1.891, "bond_order": 0.79, "charge": -1.07}, {"atoms": "Si2–F1", "group": "F", "length_ang": 1.922, "bond_order": 0.32, "charge": -0.63, "hydrogen_bonds_accepted": 2, "angle_from_the_leaving_atom": 88}, {"atoms": "Si2–C3", "group": "CH₂(Si)", "length_ang": 1.89, "bond_order": 0.79, "charge": -1.07, "angle_from_the_leaving_atom": 120}, {"atoms": "Si2–C5", "group": "CH₂(Si)", "length_ang": 1.89, "bond_order": 0.79, "charge": -1.07, "angle_from_the_leaving_atom": 119}, {"atoms": "Si2–F9", "group": "F", "length_ang": 1.758, "bond_order": 0.45, "charge": -0.68, "hydrogen_bonds_accepted": 0, "angle_from_the_leaving_atom": 92}], "imaginary_modes_counted_as_real_per_cm": ["14i"]}, {"point": "saddle 2", "what": "Between the two ends of its descents, Si2–C7 breaks, H29 moves from O10 to C7 and H33 moves from O12 to O10.", "unstable_mode_per_cm": "291i", "that_mode_mostly_changes": ["C7–H29", "Si2–C7"], "free_energy_at_25_C_kJ_per_mol": {"ωB97M-V": 157.8, "PBE0-D3(BJ)": 162.3, "r²SCAN-D4": 150.6, "LC-ωPBE-D3(BJ)": 178.8, "ωB97M-V in C-PCM": 153.6}, "energy_without_thermal_terms_by_ωB97M-V_kJ_per_mol": 94.8, "centre": "Si2", "centre's_charge": 1.77, "centre's_neighbours": [{"atoms": "Si2–C7", "group": "CH₂(Si), which leaves", "length_ang": 2.876, "bond_order": 0.13, "charge": -1.2}, {"atoms": "Si2–F1", "group": "F", "length_ang": 1.665, "bond_order": 0.57, "charge": -0.62, "hydrogen_bonds_accepted": 0, "angle_from_the_leaving_atom": 168}, {"atoms": "Si2–C3", "group": "CH₂(Si)", "length_ang": 1.853, "bond_order": 0.83, "charge": -1.09, "angle_from_the_leaving_atom": 86}, {"atoms": "Si2–C5", "group": "CH₂(Si)", "length_ang": 1.854, "bond_order": 0.83, "charge": -1.09, "angle_from_the_leaving_atom": 85}, {"atoms": "Si2–F9", "group": "F", "length_ang": 1.642, "bond_order": 0.6, "charge": -0.57, "hydrogen_bonds_accepted": 1, "angle_from_the_leaving_atom": 74}], "other_changing_bonds": [{"atoms": "C7–H29", "length_ang": 1.809, "bond_order": 0.17}, {"atoms": "O10–H29", "length_ang": 1.036, "bond_order": 0.67}]}, {"point": "the products' complex", "molecules": "Si₃C₂H₁₁OF₂⁻ + SiCH₆ + 2 H₂O", "free_energy_at_25_C_kJ_per_mol": {"ωB97M-V": -54.3, "PBE0-D3(BJ)": -36.0, "r²SCAN-D4": -54.6, "LC-ωPBE-D3(BJ)": -37.5, "ωB97M-V in C-PCM": -60.3}, "energy_without_thermal_terms_by_ωB97M-V_kJ_per_mol": -127.2, "centre": "Si2", "centre's_charge": 1.75, "centre's_neighbours": [{"atoms": "Si2–C7", "group": "CH₃(Si), which leaves", "length_ang": 4.909, "bond_order": 0, "charge": -0.88}, {"atoms": "Si2–F1", "group": "F", "length_ang": 1.769, "bond_order": 0.44, "charge": -0.68, "hydrogen_bonds_accepted": 0}, {"atoms": "Si2–C3", "group": "CH₂(Si)", "length_ang": 1.883, "bond_order": 0.76, "charge": -1.1}, {"atoms": "Si2–C5", "group": "CH₂(Si)", "length_ang": 1.882, "bond_order": 0.76, "charge": -1.09}, {"atoms": "Si2–F9", "group": "F", "length_ang": 1.788, "bond_order": 0.41, "charge": -0.64, "hydrogen_bonds_accepted": 1}, {"atoms": "Si2–O11", "group": "OH", "length_ang": 1.708, "bond_order": 0.67, "charge": -0.87, "hydrogen_bonds_accepted": 1}]}], "barrier": {"at_25_C_kJ_per_mol": {"ωB97M-V": 157.8, "PBE0-D3(BJ)": 162.3, "r²SCAN-D4": 150.6, "LC-ωPBE-D3(BJ)": 178.8, "ωB97M-V in C-PCM": 153.6}, "range_over_the_methods_kJ_per_mol": 28.2, "that_range_as_percent_of_ωB97M-V's_barrier": 18, "by_ωB97M-V_it_runs": "from the separate reactants to saddle 2", "its_parts_by_ωB97M-V_kJ_per_mol": {"energy_in_a_vacuum": 6.4, "the_continuum": 88.4, "zero_point_energy": 3.3, "thermal_enthalpy": -1.7, "minus_T_times_entropy": 61.4}, "the_same_rise_by_the_structures'_B3LYP-D4_kJ_per_mol": 184.7}, "rates": [{"celsius": 25, "barrier_by_ωB97M-V_kJ_per_mol": 157.8, "log10_of_the_rate_per_second_with_1_mol_per_L_of_etchant": {"ωB97M-V": -14.8, "PBE0-D3(BJ)": -15.6, "r²SCAN-D4": -13.6, "LC-ωPBE-D3(BJ)": -18.5, "ωB97M-V in C-PCM": -14.1}, "log10_of_the_dilute_rate_constant_from_the_separate_reactants_by_ωB97M-V_L_per_mol_s": -14.8}, {"celsius": 80, "barrier_by_ωB97M-V_kJ_per_mol": 168.8, "log10_of_the_rate_per_second_with_1_mol_per_L_of_etchant": {"ωB97M-V": -12.1, "PBE0-D3(BJ)": -12.8, "r²SCAN-D4": -11.0, "LC-ωPBE-D3(BJ)": -15.2, "ωB97M-V in C-PCM": -11.5}}], "net_reaction": {"about": "That bond's reaction with the neutral reagent, between separate molecules in the continuum with no explicit water, each at 1 mol/L but for water, which is pure. Against eight measured equilibria, ωB97M-V's net reactions are 28 kJ/mol (109%) too favourable for the four in which HF replaces a borate's OH, and 6 (47%) off on average for the rest. Against the NBS tables (Wagman et al., J. Phys. Chem. Ref. Data 11, Suppl. 2, 1982), ωB97M-V in SMD hydrates a lone HF 14 kJ/mol (43%) too weakly, and a water 4 kJ/mol (16%) too strongly, which by itself makes the side with HF too high.", "smiles": "F + F[Si](C[SiH3])(C[SiH3])C[SiH3] >> C[SiH3] + F[Si](F)(C[SiH3])C[SiH3]", "free_energy_at_25_C_kJ_per_mol": {"ωB97M-V": -131.1, "PBE0-D3(BJ)": -121.5, "r²SCAN-D4": -137.6, "LC-ωPBE-D3(BJ)": -120.3, "CCSD(T)": -130.5, "ωB97M-V in C-PCM": -134.6}, "energy_without_thermal_terms_by_ωB97M-V_kJ_per_mol": -123.4}, "other_saddles_or_held_points": {"about": "These are the structures' own B3LYP-D4 energies, with no thermal terms, above the reactants' complex. None is on the paths above.", "list": [{"between": ["the products' complex", "an intermediate with the bond broken and a new group on the centre"], "is_a_saddle": true, "energy_kJ_per_mol": 131.9, "changing_bonds_ang": ["C–H 1.59", "O–H 1.12"]}, {"between": ["intermediate 1", "an intermediate with the bond broken and a new group on the centre"], "is_a_saddle": true, "energy_kJ_per_mol": 153.6, "changing_bonds_ang": ["Si–C 2.78"]}, {"between": ["the reactants' complex", "the products' complex"], "is_a_saddle": true, "energy_kJ_per_mol": 168.9, "changing_bonds_ang": ["Si–C 2.97", "C–H 1.82", "O–H 1.03"]}]}, "starts_in_the_search": 7366, "series": ["SiF–CH₂SiH₃, with F or CH₂SiH₃ on the centre, in which what changes is the number of CH₂SiH₃ groups on the centre", "Si(CH₂SiH₃)₂F–CH₂SiH₃ with each etchant"], "structures_ang": {"the separate cluster": ["F 1.048 1.313 -1.482", "Si 0.107 0.402 -0.483", "C -1.182 1.544 0.215", "Si -0.595 3.131 1.016", "C -0.642 -0.932 -1.536", "Si -1.724 -2.186 -0.661", "C 1.240 -0.271 0.827", "Si 2.597 -1.440 0.284", "H -1.891 1.805 -0.592", "H -1.756 0.974 0.968", "H -1.744 3.900 1.565", "H 0.107 3.996 0.033", "H 0.343 2.848 2.134", "H 0.167 -1.483 -2.047", "H -1.252 -0.450 -2.322", "H -2.887 -1.521 -0.017", "H -0.960 -2.898 0.396", "H -2.241 -3.198 -1.619", "H 1.707 0.579 1.356", "H 0.615 -0.798 1.572", "H 3.482 -0.796 -0.722", "H 2.025 -2.668 -0.327", "H 3.437 -1.850 1.440"], "the reactants' complex": ["F 0.538 -0.422 -1.890", "Si -0.179 0.482 -0.704", "C -0.963 -0.729 0.461", "Si -2.350 -1.803 -0.188", "C 1.193 1.440 0.100", "Si 2.146 2.656 -0.956", "C -1.414 1.573 -1.558", "Si -2.390 2.742 -0.466", "F 1.963 -2.543 1.386", "O 2.908 -1.885 -0.941", "O 1.561 -0.699 3.156", "O 0.126 -4.340 1.105", "H -1.349 -0.157 1.324", "H -0.163 -1.384 0.847", "H -3.505 -0.971 -0.616", "H -1.906 -2.603 -1.359", "H -2.828 -2.743 0.859", "H 0.757 1.994 0.952", "H 1.907 0.716 0.529", "H 1.252 3.730 -1.462", "H 3.236 3.295 -0.174", "H 2.757 1.978 -2.129", "H -2.137 0.936 -2.099", "H -0.890 2.180 -2.318", "H -3.159 1.987 0.557", "H -3.349 3.541 -1.272", "H -1.481 3.681 0.241", "H 2.181 -1.433 -1.396", "H 2.533 -2.127 -0.049", "H 1.089 0.011 2.698", "H 1.707 -1.397 2.456", "H -0.609 -4.076 1.676", "H 0.818 -3.630 1.232"], "saddle 1": ["F 1.333 1.305 1.978", "Si 0.500 0.488 0.743", "C -0.166 -0.911 1.795", "Si 1.020 -2.316 2.113", "C -0.659 1.886 0.281", "Si -2.163 2.077 1.370", "C 1.981 0.154 -0.355", "Si 2.515 1.575 -1.440", "F -0.640 -0.631 -0.952", "O -1.111 0.555 -3.251", "O 0.309 -2.859 -1.972", "O -3.094 -1.493 -0.572", "H -0.432 -0.485 2.779", "H -1.083 -1.333 1.358", "H 2.292 -1.827 2.710", "H 1.365 -3.039 0.861", "H 0.439 -3.311 3.055", "H -0.085 2.827 0.357", "H -1.002 1.790 -0.759", "H -2.947 3.287 0.999", "H -1.782 2.213 2.801", "H -3.074 0.907 1.260", "H 1.808 -0.720 -0.999", "H 2.833 -0.083 0.307", "H 1.481 1.910 -2.455", "H 3.769 1.252 -2.174", "H 2.769 2.803 -0.641", "H -0.396 1.196 -3.377", "H -0.910 0.133 -2.376", "H -0.027 -2.023 -1.559", "H 0.822 -3.284 -1.270", "H -3.492 -0.893 0.075", "H -2.171 -1.149 -0.689"], "intermediate 1": ["F 0.472 -0.320 -0.935", "Si -0.326 0.901 0.317", "C 1.351 1.771 0.401", "Si 1.593 3.097 -0.885", "C -0.678 -0.574 1.445", "Si 0.553 -0.821 2.822", "C -1.570 1.360 -1.031", "Si -3.241 0.551 -0.864", "F -1.049 2.031 1.452", "O 2.718 -1.677 -0.481", "O 1.113 -4.008 -0.496", "O -0.780 -2.456 -1.907", "H 2.171 1.046 0.280", "H 1.466 2.248 1.389", "H 0.569 4.171 -0.763", "H 1.500 2.549 -2.266", "H 2.926 3.751 -0.763", "H -1.658 -0.422 1.929", "H -0.731 -1.512 0.871", "H 0.637 0.375 3.703", "H 1.924 -1.085 2.308", "H 0.186 -1.977 3.687", "H -1.747 2.449 -0.991", "H -1.179 1.121 -2.033", "H -3.153 -0.933 -0.939", "H -3.889 0.888 0.432", "H -4.171 0.983 -1.945", "H 2.997 -1.464 0.423", "H 1.919 -1.116 -0.629", "H 1.764 -3.276 -0.429", "H 0.366 -3.588 -0.977", "H -1.684 -2.441 -1.559", "H -0.371 -1.623 -1.566"], "saddle 2": ["F -2.518 -1.728 -1.701", "Si -1.570 -0.871 -0.634", "C -2.866 0.155 0.203", "Si -3.324 1.782 -0.609", "C -0.678 -2.269 0.197", "Si 0.927 -2.869 -0.567", "C 0.323 0.813 0.726", "Si 0.048 0.527 2.470", "F -0.733 -0.094 -1.814", "O 2.696 2.366 0.763", "O 1.899 0.419 -2.902", "O 3.854 0.569 -0.920", "H -2.581 0.359 1.246", "H -3.786 -0.459 0.231", "H -2.191 2.741 -0.592", "H -4.466 2.405 0.109", "H -3.731 1.571 -2.023", "H -1.374 -3.128 0.188", "H -0.482 -2.026 1.252", "H 0.758 -3.139 -2.019", "H 2.017 -1.876 -0.403", "H 1.354 -4.133 0.088", "H -0.230 1.573 0.167", "H 0.935 0.139 0.124", "H 1.231 -0.116 3.131", "H -0.227 1.791 3.231", "H -1.092 -0.364 2.913", "H 3.073 2.375 1.657", "H 1.811 1.834 0.849", "H 1.059 0.250 -2.446", "H 2.573 0.467 -2.185", "H 3.801 -0.287 -0.467", "H 3.490 1.223 -0.265"], "the products' complex": ["F -3.158 0.302 -0.698", "Si -1.538 0.497 -0.016", "C -1.649 2.374 -0.118", "Si -2.420 3.167 1.382", "C -0.760 -0.502 -1.409", "Si -0.755 -2.346 -1.137", "C 3.263 0.678 -1.027", "Si 3.273 -0.987 -1.873", "F 0.033 0.615 0.831", "O 1.788 -1.088 1.894", "O -2.095 -0.299 1.388", "O -0.661 -1.828 3.178", "H -0.642 2.806 -0.241", "H -2.253 2.666 -0.993", "H -2.509 4.648 1.240", "H -1.632 2.895 2.615", "H -3.803 2.669 1.615", "H 0.281 -0.176 -1.565", "H -1.311 -0.316 -2.346", "H -2.140 -2.870 -0.980", "H 0.010 -2.734 0.076", "H -0.144 -3.068 -2.289", "H 3.792 0.624 -0.062", "H 3.760 1.436 -1.654", "H 2.554 -0.936 -3.174", "H 2.609 -2.019 -1.031", "H 4.663 -1.445 -2.139", "H 1.999 -1.754 1.222", "H 1.183 -0.460 1.435", "H -3.022 -0.564 1.308", "H 2.230 1.008 -0.834", "H 0.252 -1.705 2.847", "H -1.197 -1.285 2.553"]}, "run_times": ["search by a learned potential (OrbMol-v2) plus a model of solvation (33 atoms): 855 s on 32 vCPUs (AMD EPYC).", "convergence of saddles, with the descents to their ends, by B3LYP-D4 in C-PCM water, in PySCF, 5 runs (33 atoms): 652 to 1,386 s each on 16 vCPUs (AMD EPYC).", "relaxation of the lowest candidates by B3LYP-D4 in C-PCM water, in PySCF, 3 runs (33 atoms): 448 to 685 s each on 16 vCPUs (AMD EPYC).", "vibrations by B3LYP-D4 in C-PCM water, in PySCF, 5 runs (33 atoms): 912 to 1,048 s each on 32 vCPUs (AMD EPYC).", "def2-TZVPD single points in PySCF, in four functionals in SMD water, and in ωB97M-V also in C-PCM and a vacuum, 7 runs (33 atoms): 516 to 851 s each on 8 vCPUs (AMD EPYC, Intel Xeon).", "search by a learned potential (OrbMol-v2) plus a model of solvation, 3 runs (10 to 23 atoms): 29 to 260 s each on 16 vCPUs (AMD EPYC, Intel Xeon).", "relaxation of the lowest candidates by B3LYP-D4 in C-PCM water, in PySCF (23 atoms): 201 s on 8 vCPUs (AMD EPYC).", "vibrations by B3LYP-D4 in C-PCM water, in PySCF, 2 runs (17 to 23 atoms): 193 to 598 s each on 16 vCPUs (AMD EPYC).", "relaxation of the lowest candidates by B3LYP-D4 in C-PCM water, in PySCF, 4 runs (2 to 17 atoms): 12 to 149 s each on 4 vCPUs (AMD EPYC, Intel Xeon).", "vibrations by B3LYP-D4 in C-PCM water, in PySCF, 3 runs (2 to 10 atoms): 7 to 75 s each on 4 vCPUs (AMD EPYC, Intel Xeon).", "search by a learned potential (OrbMol-v2) plus a model of solvation, 2 runs (2 to 8 atoms): 11 to 21 s each on 4 vCPUs (AMD EPYC, Intel Xeon).", "def2-TZVPD single points in PySCF, in four functionals in SMD water, and in ωB97M-V also in C-PCM and a vacuum, 5 runs (2 to 23 atoms): 11 to 514 s each on 4 vCPUs (AMD EPYC, Intel Xeon)."]}